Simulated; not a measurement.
{"formula": "LaAg2Zn4", "space_group": "I4/mmm", "property": "relaxed structure and formation energy", "method": {"name": "r²SCAN", "program": "dft", "known_error": "On alloys and other crystals with few anions or none in our tests, it missed measured formation enthalpies by 0.05 eV per atom and volumes by 1.5% on average. Its competing phases and elements may have used any of our builds. Put on one zero, their energies agreed within 0.13 meV per atom in nine of ten, but about one magnetic run in fifty ended in another state."}, "notes": ["A learned potential took the relaxation's first steps, and DFT finished it. No distortion of lower symmetry was looked for, except any that an order of spins or orbitals brings, so the crystal may be unstable against one.", "The hull is built from a list of measured and predicted phases of these elements, in the same method. Most of those were relaxed by a learned potential and then loosely by DFT, which in a few left the potential's cell as it was.", "In our tests the cohesive energies of 22 transition metals missed by 0.4 eV per atom on average, and a compound carries its elements' errors in proportion.", "The states at the Fermi level are averaged over about 0.1 eV.", "The formation energy is relative to double hcp La, fcc Ag and hcp Zn.", "Our list of phases has no other structure of this formula, so none was compared."], "structure": {"cell": {"a": 6.829, "c": 5.424}, "sites": [["La", "2a", 0, 0, 0], ["Ag", "4d", 0, 0.5, 0.25], ["Zn", "8h", 0.3129, 0.3129, 0]], "relaxed_in": "r²SCAN", "before_relaxation": {"source": "a calculated one from the Alexandria database", "space_group": "I4/mmm", "cell": {"a": 6.902, "c": 5.471}, "sites": [["La", "2a", 0, 0, 0], ["Ag", "4d", 0, 0.5, 0.25], ["Zn", "8h", 0.3122, 0.3122, 0]]}}, "values": {"formation_energy_eV_per_atom": -0.248, "energy_above_hull_meV_per_atom": 34, "cohesive_energy_eV_per_atom": 2.47, "band_gap_eV": 0.0, "states_at_fermi_level_per_eV_per_atom": 0.3, "unenhanced_sommerfeld_coefficient_mJ_per_K2_per_mol_of_atoms": 0.71, "density_g_per_cm3": 8.09, "volume_Å3_per_atom": 18.07, "magnetic_order": "none", "dimensions_of_bonding": 3, "is_polar": false, "nearest_neighbours_Å": {"Zn–Zn": 2.56, "Ag–Ag": 2.71, "La–Zn": 3.02}, "neighbours": {"La": "12 Zn (4 at 3.02 and 8 at 3.26 Å)", "Ag": "2 Ag at 2.71 Å and 8 Zn at 2.84 Å", "Zn": "4 Zn (2 at 2.56 and 2 at 2.97 Å), 4 Ag at 2.84 Å and 3 La (1 at 3.02 and 2 at 3.26 Å)"}, "shortest_distances_of_other_pairs_Å": {"La–Ag": 3.67}, "lowest_mixture_of_other_formulas": [{"formula": "La2Ag2Zn15", "space_group": "R-3m", "share_of_atoms": 0.507, "formation_energy_eV_per_atom": -0.282, "structure_is_from": "Alexandria"}, {"formula": "LaAg2Zn3", "space_group": "P6/mmm", "share_of_atoms": 0.342, "formation_energy_eV_per_atom": -0.294, "structure_is_from": "OQMD"}, {"formula": "La14Ag51", "space_group": "P-6", "share_of_atoms": 0.151, "formation_energy_eV_per_atom": -0.253, "structure_is_from": "the Materials Project"}], "energy_above_that_mixture_meV_per_atom": 34}, "notes_on_the_results": {"notes": ["No lower state came from starting with parallel spins."]}, "run_times": {"relaxation_and_ground_state": ["The learned potential PET-MAD, first guess at the structure, which DFT may not use (7 atoms): 14 s on 4 vCPUs (AMD EPYC).", "r²SCAN single point, 5 runs (7 atoms): from 6 s (256 k-points, light settings) to 12 s (256 k-points, spin-polarised, light settings) on 4 vCPUs (AMD EPYC), summing to 46 s.", "r²SCAN relaxation (7 atoms, 7×7×7 k-mesh, 5 steps): 15 s on 4 vCPUs (AMD EPYC).", "r²SCAN single point with band energies (7 atoms, 320 k-points, bands at 163 k-points): 19 s on 4 vCPUs (AMD EPYC).", "Together these used 6.3 vCPU-minutes."]}}